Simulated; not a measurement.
{"formula": "BaCu2O2", "space_group": "I4_1/amd", "property": "point defect", "of": {"defect": "Ba vacancy"}, "method": {"name": "HSE06 supercell at one k-point, with the atoms held where r²SCAN left them after a search in PBEsol, and corrected for its size", "program": "VASP 6.6.1, with our DFT code for the band gap and the permittivities, and pydefect 0.10.1 for the correction", "known_error": "This sort of defect wasn't checked systematically, but donors' levels deeper than 0.1 eV were 0.3 eV from measured ones on average, and anion vacancies' 0.5 eV."}, "notes": ["Charges from +2 to −2 were calculated, in a supercell of 50 atoms whose images lie 10.0 Å apart. There, at one mean-value k-point, away from Γ, VASP relaxed ten defect structures with PBEsol, and then, with r²SCAN, the best at each charge that the defect held. A relaxation stops, often at its first step in the second functional, once it is predicted to gain under 4 meV more in the first or 8 meV in the second, and that gain is counted. One that runs out of steps may have up to 50 meV left. The size correction (after Kumagai and Oba) uses a static permittivity of 11.0 to 16.5 by axis.", "At a charge of 0 or above, the vacancy's holes can bond the anions around it in many ways. So further starting structures brought those anions together, or moved one towards the empty site. The most promising new structures, if any, were also relaxed in r²SCAN, and count where it finds them clearly lower. A still lower one isn't ruled out.", "The remaining notes are on the crystal's structure and ground state.", "r²SCAN puts Cu's and Ag's filled d levels too high, so such a compound's gap is typically 0.8 to 1.5 eV too narrow, and can close."], "caution": "Some of these results are doubtful; see the notes after them.", "values": {"host_band_gap_eV": 2.58, "stable_charges": [0, -1, -2], "further_charges_may_be_stable": true, "transition_levels": [{"charges": "0/-1", "above_valence_band_eV": null, "below_conduction_band_eV": null}, {"charges": "-1/-2", "above_valence_band_eV": null, "below_conduction_band_eV": null}]}, "structure": {"origin_choice": 2, "cell": {"a": 5.729, "c": 10.033}, "sites": [["Ba", "4a", 0, 0.75, 0.125], ["Cu", "8d", 0, 0, 0.5], ["O", "8e", 0, 0.25, 0.1372]], "relaxed_in": "r²SCAN", "starting_structure": "a measured one from the Crystallography Open Database"}, "ground_state": {"method": "r²SCAN", "program": "our DFT code", "energy_above_hull_meV_per_atom": 0, "magnetic_order": "none"}, "notes_on_the_results": {"notes": ["VASP then ran HSE06 on two of the defect's structures and on the perfect cell, with the atoms held. Those are the states that were stable in r²SCAN or might become so, and the hybrid hasn't tested any other charge. The valence-band top is the perfect cell's highest level, moved by r²SCAN's step from its k-point to the true top, and the gap of 2.6 eV is HSE06's by our DFT code.", "A carrier is widely spread in the hybrid. In so small a cell its exchange with itself and the size correction then make its level too deep, so that isn't settled. In our tests such acceptors came out 0.15 to 0.35 eV deeper than measured.", "As the Fermi level rises through the gap, the defect's charge goes from 0 to −1, then −2. (0/−1) isn't settled: at a charge of 0, a further hole may well be held like the one before it, but this method can't show by how much. (−1/−2) isn't settled, and came out 0.46 eV above the valence-band top and 2.12 eV below the conduction-band bottom. It isn't known whether the defect can turn positive.", "Counting from the valence-band top, the study from r²SCAN's energies, in the same gap, has (0/−1) not settled; (−1/−2) not settled. Not all of that study's levels are settled.", "At a charge of −2, its 6 nearest O (at first 2.63 to 2.87 Å away) move about 0.3 Å outwards. At a charge of −1, with one unpaired electron and 65% of the atoms' spin on four Cu, its 6 nearest O (at first 2.63 to 2.87 Å away) move about 0.3 Å outwards.", "At a charge of −1 a carrier has a wide orbital, which in so small a cell gains up to 0.16 eV too much by exchange with itself, so it may be bound that much less. At a charge of −1 the structure wasn't relaxed in the hybrid, and may spread the hole too far in so polar a crystal, so its level may be deeper.", "HSE06 often makes so wide a gap too narrow, by a few tenths of an eV or, in the widest, by over 2 eV, so levels may lie further from one edge or both than is given, and one just inside the true gap may be missed."]}, "run_times": {"this_property": ["Our DFT code, r²SCAN single point (10 atoms, 75 k-points): 9 s on 4 vCPUs (Intel Xeon Platinum 8259CL).", "Our DFT code, HSE06 single point (10 atoms, 75 k-points): 19 s on 16 vCPUs (AMD EPYC).", "Our DFT code, r²SCAN single point with band energies (10 atoms, 5×5×5 k-mesh, bands at 4 k-points): 8 s on 4 vCPUs (AMD EPYC).", "Our DFT code, r²SCAN DFPT Γ-point phonons, permittivity and Born charges with their ground state (10 atoms, 5×5×5 k-mesh, further k-points of its own for the field's response): 31 s on 16 vCPUs (AMD EPYC).", "pydefect, finite-size charge corrections, 14 runs: 2 to 3 s each on 4 vCPUs (AMD EPYC), summing to 34 s.", "Its runs, timed or not, include those on the perfect crystal, and the semilocal search for the defect's structures."]}}